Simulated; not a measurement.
{"formula": "VMo2S4", "space_group": "C2/c", "property": "orbital make-up of the electronic states", "method": {"name": "r²SCAN, with Löwdin's projections of the states", "program": "our DFT code", "known_error": "In our tests on 61 crystals, our DFT code and VASP agreed within 0.05 eV on a centre and 1 point on a share nine times in ten, but another choice of orbitals often changes a share by 10 to 60% of itself, and typically moves a centre by 0.1 eV, or by 0.3 for an early metal's d and 0.7 for a metal's p."}, "notes": ["Our DFT code projects the states on free atoms' orbitals, made orthogonal by Löwdin's method, and our own script averages over energy, so counts and shares are approximate.", "A shell's centre is the mean energy of the middle 80% of its filled states, over all its element's atoms, and its marks are the means around their 10% and 90% points. Its count includes its share of the bonds, so a formally empty shell has one too.", "Energies are from the valence-band top, and states are counted down to −17 eV. A shell may have gaps between its marks, so its centre is a mean and needn't be a level. Weight in a distant band can pull a mark far out, and the centre too.", "The shares of the highest filled and the lowest empty state are means over any states that are degenerate with them. Those within 0.3 eV can differ, since a flatter band nearby can outweigh that state.", "The rest of the states lies in shells that aren't named, such as most elements' outer s, or in no orbital, as between the atoms. Most metals' empty p shells aren't projected on, so their neighbours' counts and shares take in part of that weight.", "The remaining notes are on the crystal's structure and ground state.", "r²SCAN can choose the wrong magnetic order, or give one to a crystal that really has none."], "caution": "The crystal's structure or ground state is in some doubt; see the notes after the results.", "values": {"filled_shells": {"V 3d": {"electrons_per_atom": 3.8, "centre_eV": -1.93, "lower_mark_eV": -5.7, "upper_mark_eV": -0.4}, "Mo 4d": {"electrons_per_atom": 5.2, "centre_eV": -3.55, "lower_mark_eV": null, "upper_mark_eV": -0.8}, "S 3p": {"electrons_per_atom": 4.5, "centre_eV": -4.74, "lower_mark_eV": -6.8, "upper_mark_eV": -2.5}}, "shares_within_0.3_eV_of_the_valence_band_top_percent": {"V 3d": 51, "Mo 4d": 28, "S 3p": 17, "the rest": 4}, "shares_within_0.3_eV_of_the_conduction_band_bottom_percent": {"Mo 4d": 57, "V 3d": 25, "S 3p": 12, "the rest": 6}, "shares_of_the_highest_filled_state_percent": {"V 3d": 50, "Mo 4d": 27, "S 3p": 20, "the rest": 4}, "shares_of_the_lowest_empty_state_percent": {"Mo 4d": 58, "V 3d": 19, "S 3p": 17, "the rest": 6}}, "structure": {"cell": {"a": 11.954, "b": 6.509, "c": 13.091, "beta": 114.19}, "sites": [["V", "8f", 0.243, 0.1246, 0.2489], ["Mo", "8f", 0.0899, 0.1494, 0.9933], ["Mo", "8f", 0.0972, 0.4001, 0.4945], ["S", "8f", 0.0155, 0.1283, 0.1338], ["S", "8f", 0.0349, 0.3795, 0.6458], ["S", "8f", 0.2349, 0.1326, 0.8872], ["S", "8f", 0.2461, 0.3793, 0.3937]], "relaxed_in": "r²SCAN", "starting_structure": "a calculated one from the Open Quantum Materials Database"}, "ground_state": {"method": "r²SCAN", "program": "our DFT code", "energy_above_hull_meV_per_atom": 8, "magnetic_order": "antiferromagnetic"}, "notes_on_the_results": {"notes": ["Part of Mo 4d lies far down, among the s bands, which pull its lower mark down to −8.5 eV, so that isn't given as a value.", "The remaining notes are on the crystal's structure and ground state.", "Without a U, the gap in r²SCAN of a compound with moments on an open d shell can be several times too narrow."]}, "run_times": {"this_property": ["Our DFT code, r²SCAN single point with density of states (56 atoms, 45 k-points, 225-point k-mesh for the density of states, spin-polarised): 8.6 min on 16 vCPUs (AMD EPYC)."]}}